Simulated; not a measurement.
{"formula": "BaSrAu4", "space_group": "Immm", "property": "band gap", "method": {"name": "HSE06, without phonons or spin–orbit coupling", "program": "dft", "known_error": "In our tests HSE06 closed several narrow gaps, of up to 0.3 eV, and an optical one of 0.75 eV. A zero can also be false where the real crystal has a lower symmetry."}, "values": {"band_gap_eV": 0.0, "band_gap_with_spin_orbit_eV": null}, "structure": {"cell": {"a": 4.762, "b": 8.125, "c": 8.353}, "sites": [["Ba", "2a", 0, 0, 0], ["Sr", "2d", 0.5, 0, 0.5], ["Au", "8l", 0, 0.24, 0.3344]], "relaxed_in": "r²SCAN", "starting_structure": "a calculated one from the Alexandria database"}, "ground_state": {"method": "r²SCAN", "program": "dft", "energy_above_hull_meV_per_atom": 8, "band_gap_eV": 0.0, "band_gap_with_spin_orbit_eV": 0.0, "magnetic_order": "none"}, "notes_on_the_results": {"notes": ["HSE06 with spin–orbit coupling wasn't run, since so plain a metal would have no gap with it either.", "The remaining notes are on the crystal's structure and ground state.", "Another structure of this formula, one built by analogy with a form of BaCaAu₄, in space group P6/mmm, lies 6 meV per atom below the crystal."]}, "run_times": {"this_property": ["HSE06 single point with band energies (6 atoms, 144 k-points, bands at 8 k-points): 37 s on 16 vCPUs (Intel Xeon)."]}}